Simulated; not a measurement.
{"formula": "TlPbI3", "space_group": "Cmcm", "property": "electronic permittivity and Born charges", "method": {"name": "HSE06 perturbation theory, with the ions held, on the structure from r²SCAN+rVV10", "program": "dft", "known_error": "In our tests of HSE06 on 19 crystals without moments, the electronic permittivity was typically 2% from the measured one, and at worst 35% too low."}, "notes": ["The indices and the reflectance, at normal incidence, hold well below the gap and above the vibrations, and the polarisability is by Clausius and Mossotti's relation. A single permittivity is a mean over directions, and the single index and the reflectance follow from the mean electronic permittivity. The principal indices are listed lowest first, and the birefringence is their spread.", "Tensors have x along a and y in the plane of a and b, and a Born tensor is that of the atom at its site's listed position, with a row for each direction of the field. An element's sites are numbered in the structure's order.", "The structure's stability wasn't tested in HSE06.", "The values leave out spin–orbit coupling.", "The remaining notes are on the crystal's structure and ground state.", "Without spin–orbit coupling, the gap in r²SCAN+rVV10 of a halide of Tl or Pb is typically about 10% too narrow.", "With spin–orbit coupling a gap in r²SCAN+rVV10 is usually too narrow, so it needn't be nearer the real one than the gap without."], "structure": {"cell": {"a": 4.617, "b": 14.915, "c": 11.796}, "sites": [["Tl", "4c", 0, 0.2473, 0.25], ["Pb", "4a", 0, 0, 0], ["I", "4c", 0, 0.919, 0.25], ["I", "8f", 0, 0.356, 0.5583]], "relaxed_in": "r²SCAN+rVV10", "starting_structure": "a measured one from the Crystallography Open Database"}, "values": {"electronic_permittivity": 5.99, "refractive_index": 2.45, "principal_refractive_indices": [2.393, 2.423, 2.527], "birefringence": 0.134, "reflectance_below_the_gap": 0.176, "electronic_polarisability_Å3_per_formula_unit": 30.3, "electronic_permittivity_tensor": [[6.39, 0, 0], [0, 5.73, 0], [0, 0, 5.87]], "born_charges_e": [{"site": "Tl", "mean": 2.11, "tensor": [[2.29, 0, 0], [0, 2.19, 0], [0, 0, 1.85]]}, {"site": "Pb", "mean": 3.84, "tensor": [[4.34, 0, 0], [0, 3.27, -0.58], [0, -0.56, 3.89]]}, {"site": "I1", "mean": -2.03, "tensor": [[-1.06, 0, 0], [0, -1.71, 0], [0, 0, -3.31]]}, {"site": "I2", "mean": -1.96, "tensor": [[-2.79, 0, 0], [0, -1.87, 0.57], [0, 0.65, -1.22]]}]}, "ground_state": {"method": "r²SCAN+rVV10", "program": "dft", "energy_above_hull_meV_per_atom": 0, "magnetic_order": "none"}, "notes_on_the_results": {"notes": ["The remaining notes are on the crystal's structure and ground state.", "An estimate puts this formula's other structure higher. It rests on a stored DFT result in the DFT code's r²SCAN, shifted by a fit to the scale of the DFT code's r²SCAN+rVV10. Only the shift depends on a structure that a learned potential relaxed."]}, "run_times": {"this_property": ["HSE06 single point (10 atoms, 12 k-points): 14 s on 16 vCPUs (AMD EPYC).", "HSE06 DFPT permittivity and Born charges with their ground state (10 atoms, 12 k-points, further k-points of its own for the field's response): 3.0 min on 16 vCPUs (AMD EPYC).", "Together these used 52 vCPU-minutes."]}}